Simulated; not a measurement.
{"formula": "Rb2LiFeH6", "space_group": "P-3m1", "property": "magnetic ground state among collinear orders", "method": {"name": "r²SCAN", "program": "dft", "known_error": "On insulators without a U in our tests, it told rightly whether a magnet has a net moment or is an antiferromagnet in 124 of 135, missed measured ordered moments by 0.4 μB on average, and gave an order to 9 of 22 that really have none. Its competing phases and elements may have used any of our builds. Put on one zero, their energies agreed within 0.13 meV per atom in nine of ten, but about one magnetic run in fifty ended in another state."}, "notes": ["The moments are spins alone, and a site's is that within a sphere whose radius is about 0.4 of its atom's shortest bond."], "caution": "Some of these results are doubtful; see the notes after them.", "structure": {"cell": {"a": 5.867, "c": 4.804}, "sites": [["Rb", "2d", "1/3", "2/3", 0.2561], ["Li", "1a", 0, 0, 0], ["Fe", "1b", 0, 0, 0.5], ["H", "6i", 0.1273, 0.8727, 0.7004]], "relaxed_in": "r²SCAN", "starting_structure": "a calculated one, made by putting other elements into a structure from the Materials Project or the Crystallography Open Database and relaxing it with the learned potential PET-OMat"}, "values": {"magnetic_order": "antiferromagnetic", "kind_of_order_is_decided_in_this_method": true, "net_moment_μB_per_formula_unit": 0.0, "site_moments_μB": {"Fe": [0.87, -0.87]}, "list_of_orders_from_another_structure_or_filling": [{"order": "the ground state's order (spins opposed in all of the Fe–Fe pairs at 4.79 Å and 2/3 at 5.88 Å)", "energy_meV_per_magnetic_atom": -299}, {"order": "spins opposed in none of the Fe–Fe pairs at 4.79 Å and 2/3 at 5.88 Å", "energy_meV_per_magnetic_atom": -296}, {"order": "parallel spins", "energy_meV_per_magnetic_atom": 0}, {"order": "spins opposed in all of the Fe–Fe pairs at 4.79 Å and none at 5.88 Å", "energy_meV_per_magnetic_atom": 12.6}]}, "ground_state": {"method": "r²SCAN", "program": "dft", "energy_above_hull_meV_per_atom": 0}, "notes_on_the_results": {"notes": ["By their coarse meshes of k-points, the list's energies can be several meV off.", "Spins are opposed in all of the Fe–Fe pairs at 4.80 Å and in 2/3 at 5.87 Å. The spins form alternating (011) layers, 3.5 Å apart.", "This is the lowest state found from nine collinear starts. The list's distances and energies, per Fe, are from rougher runs with fewer k-points, on the structure to which parallel spins first relaxed. With the two compared states relaxed and with the full k-points, this state lies 2.2 meV per Fe below parallel spins. The list leaves out the state without moments, which lies at +527. In the list, the states at 0 and +12.6 are metals.", "Parallel spins gain 312 meV per Fe by a distortion that changes the crystal's symmetry, to which an opposed order led, and the comparison allows for that.", "In its magnetic order, a distortion strains the crystal by up to 0.3% and shifts atoms by up to 0.03 Å, which is averaged out in the structure that is given.", "The list is from before parallel spins gained 312 meV per Fe, so its differences hold much of that gain, and aren't couplings of the spins.", "Without a U, the gap in r²SCAN of a compound with moments on an open d shell can be several times too narrow."]}}